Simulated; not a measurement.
{"formula": "SrMg2Au4Al", "space_group": "R-3m", "property": "optical response and colour of a metal", "method": {"name": "r²SCAN", "program": "dft", "known_error": "In our tests on 21 metals, its reflectance near 633 nm missed the measured one by 4 percentage points in the median, but by 19 to 28 in copper, TiN and AuAl₂, and in an earlier test by 38 in VN."}, "notes": ["The spectrum is that of independent particles, without local fields or spin–orbit coupling. The free electrons' damping isn't calculated, but taken as 0.1 eV. The transitions between bands are smeared by 0.1 eV, and their lifetimes, which would smooth peaks and dips, are left out.", "A reflectance is a flat surface's at normal incidence, and the colour is that of its mirror reflection in daylight. They and ε are means over polarisations. The film is free-standing and has that mean ε, and the sunlight is AM1.5G. The sphere is far smaller than the wavelength, and a value for a range is a mean over photon energy. The dip is the lowest clear local minimum from 390 to 750 nm, and its place is only rough.", "r²SCAN puts the filled d bands of Au too high, so any transitions from them begin too low, in a true metal by some tenths of an eV.", "The lowest plasmon is taken as the first energy at which ε₁ rises through zero with an ε₂ under 2, or under 5 if that zero is sharp."], "structure": {"cell": {"a": 4.519, "c": 28.086}, "sites": [["Sr", "3a", 0, 0, 0], ["Mg", "6c", 0, 0, 0.2369], ["Au", "6c", 0, 0, 0.1364], ["Au", "6c", 0, 0, 0.4052], ["Al", "3b", 0, 0, 0.5]], "relaxed_in": "r²SCAN", "starting_structure": "a calculated one from the Alexandria database"}, "values": {"unscreened_plasma_energy_of_free_electrons_eV": 5.11, "least_unscreened_plasma_energy_over_polarisations_eV": 3.86, "polarisation_of_plasmon_and_onset": "across c", "lowest_plasmon_eV": null, "interband_onset_eV": null, "reflectance_percent": {"450 nm": 72, "550 nm": 64, "633 nm": 63, "650 nm": 63}, "permittivity_at_633_nm": {"ε1": -7.2, "ε2": 23}, "dip_in_reflectance": {"wavelength_nm": 650, "reflectance_percent": 63}, "interband_ε2": {"0.5 eV": 67, "0.75 eV": 53, "1 eV": 34, "1.25 eV": 30, "1.5 eV": 25, "2 eV": 23, "3 eV": 7.7, "5 eV": 3.2}, "plasmonic_quality_−ε1/ε2_at_633_nm": 0.31, "colour_CIELAB": {"L*": 84, "a*": 2, "b*": -6, "C*": 6}, "sunlight_absorbed_by_an_opaque_piece_percent": 31, "daylight_through_a_10_nm_film_percent": 20, "width_of_hyperbolic_range_eV": 0.0, "absorption_of_a_small_sphere_in_water_um2_per_um3": {"400 to 700 nm": 14, "700 to 1350 nm": 4.2}, "mean_interband_ε2_from_800_to_2500_nm": 40}, "ground_state": {"method": "r²SCAN", "program": "dft", "energy_above_hull_meV_per_atom": 87, "magnetic_order": "none"}, "notes_on_the_results": {"notes": ["The free electrons' plasma energy is 5.11 eV (5.6 across c and 3.9 along c). The plasmon is given for light polarised across c, where the crystal conducts best. That polarisation's ε₁ first rises through zero at 7.44 eV, but with an ε₂ of 2.4 that is too damped to count as a plasmon. With such a loss a zero counts only if its width is under a fifth of its energy, and this one's width is more than that energy. That polarisation has no plasmon up to 22 eV. By axis, the lowest plasmons are: none under 8 eV (a zero at 7.44 eV is too damped) across c and 7.94 eV (a zero at 1.14 eV is too damped) along c.", "Up to 8 eV, the mean ε₂ of the transitions between bands has a local peak of 4.6 at 5.5 eV. For light polarised across c, the ε₂ of the transitions between bands is already over 1 at 0.3 eV, the lowest energy that is looked at, so no onset is given.", "At 633 nm, depending on the polarisation, it reflects 63% across c and 65% along c, a contrast of 2 points.", "Between 0.5 and 5 eV, a small sphere of it in water absorbs with its most prominent peak at 4.16 eV, where its cross-section for each volume is 156 μm² per μm³ and ε is −3.2 + 2.6i for the polarisation that absorbs most. The sphere's plasmon needs ε₁ near −3.5 and a small ε₂.", "From 1.14 eV to 1.84 eV, ε₁ is negative for one polarisation and positive for another, and that is the widest of several such stretches. But to count as hyperbolic it has to be larger in size than ε₂ in both, and no such range is 0.05 eV wide. Within that stretch it comes nearest at 1.40 eV, where ε is −22 + 27i across c and 8.0 + 28i along c."]}, "run_times": {"this_property": ["r²SCAN single point with independent-particle optics (8 atoms, 432 k-points, 109 bands, k·p interpolation between the k-points): 62 s on 4 vCPUs (Intel Xeon)."]}}